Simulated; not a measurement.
{"formula": "HfCo3B2", "space_group": "P6/mmm", "property": "surface energy and work function", "of": {"face": "(1 0 -1 1)", "termination": "half a plane of Co, with B at 0.41 Å beneath it as cut"}, "method": {"name": "r²SCAN on a slab", "program": "dft", "known_error": "In our r²SCAN tests, work functions were 0.2 eV too low on average and up to 0.7 (37 faces of 16 crystals), and five elements' mean surface energies within 21% of measurement; compounds' are untested."}, "notes": ["The slab has no spin, so any moment that Co would take up at the face is left out.", "The surface stress is rough: in our test on one face of a metal, it went from 0.8 to 1.9 N/m with the mesh and the thickness.", "The cut leaves half of one plane on each side, and a face that ends in a whole plane can have very different values.", "The slab is bare and stoichiometric. A learned potential (PET-OMat) chose its cut and starting positions, from which r²SCAN relaxed it, with its middle held. A reconstruction may have been missed, and no other thickness was tried.", "The values leave out spin–orbit coupling.", "The remaining notes are on the crystal's structure and ground state.", "A real form can lie above another if it is made at high pressure or temperature. DFT can also misrank two forms, as r²SCAN puts rutile above anatase, and hcp Co above bcc.", "r²SCAN puts the magnetic metals Cr, Fe and Co too low in energy beside many of their compounds, so one that has been made can seem unstable, most of all where that element is among its competing phases."], "caution": "The crystal's structure or ground state is in some doubt; see the notes after the results.", "values": {"surface_energy_J_per_m2": 3.1, "work_function_eV": 4.67, "tensile_surface_stress_averaged_over_directions_N_per_m": 1.9, "outer_atoms_move_out_from_slab_middle_A": {"Co": -0.27}}, "structure": {"cell": {"a": 4.791, "c": 3.025}, "sites": [["Hf", "1a", 0, 0, 0], ["Co", "3g", 0.5, 0, 0.5], ["B", "2c", "1/3", "2/3", 0]], "relaxed_in": "r²SCAN", "starting_structure": "a measured one from the Crystallography Open Database", "slab": {"atoms": 60, "thickness_A": 12.2, "surface_cell": {"a": 5.67, "b": 8.83, "gamma": 79.5}}}, "ground_state": {"method": "r²SCAN", "program": "dft", "energy_above_hull_meV_per_atom": 47, "magnetic_order": "none"}, "notes_on_the_results": {"notes": ["The cut breaks 24.4 Co–B (2.05 Å), 24.4 Hf–Co (2.83 Å), 8.1 Co–Co (2.40 Å), 8.1 Hf–B (2.77 Å) and 4.1 Hf–Hf (3.03 Å) bonds per nm², for the two new faces together.", "Another cut of this face gives 3.1 J/m², as the mean of its two sides.", "The remaining notes are on the crystal's structure and ground state.", "Another structure of this formula, one from the Materials Project in space group R-3m, lies 15 meV per atom below the crystal."]}, "run_times": {"this_property": ["The learned potential PET-OMat, first guess at the structure, which DFT may not use (6 atoms): 9 s on 4 vCPUs (AMD EPYC).", "The learned potential PET-OMat, screening and relaxations of candidate slabs, 4 runs (at most 112 atoms): from 73 s (1 face) to 5.9 min (11 faces) on 16 vCPUs (AMD EPYC), summing to 11 min.", "r²SCAN relaxation in a fixed cell, 5 runs (cell with vacuum): from 23 s (30 atoms, 64 k-points, 5 steps) to 2.3 min (60 atoms, 35 k-points, 6 steps) on 16 vCPUs (AMD EPYC), summing to 5.7 min.", "r²SCAN single point, 7 runs: from 20 s (12 atoms, 1,848 k-points) to 2.5 min (60 atoms, 70 k-points, cell with vacuum) on 16 vCPUs (AMD EPYC), summing to 9.1 min.", "r²SCAN single point, 3 runs (6 atoms): from 13 s (3,168 k-points) to 43 s (3,888 k-points) on 4 vCPUs (AMD EPYC), summing to 99 s.", "Together these used 6.9 vCPU-hours.", "These runs were for 5 cuts of its faces together."]}}